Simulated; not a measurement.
{"subject": "Diffusion of Sn in place of Si, with one Si vacancy, along the (211) twin boundary of WSi2 (C11b)", "series": ["Vacancies, alone or with a guest, diffusing along the (211) twin boundary of WSi2 (C11b), in which the moving element changes", "Diffusion of Sn in place of Si, with one Si vacancy, along grain boundaries of WSi2 (C11b), in which the boundary changes"], "method": "Plane-wave PAW r²SCAN, at a cutoff of 330 eV, with no spin–orbit coupling, zero-point energy, tunnelling or entropy. The periodic cell has 162 sites and one defect, 8.4 Å from its images. Its size is fixed, as are the atoms at its second boundary, 12.9 Å away. The perfect crystal's cell has 81 sites, and meshes that are about as dense. The perfect crystal's lowest form was also relaxed in r²SCAN in a cell of 432 sites. That changes its lowest energy by -0.49 eV in r²SCAN, -0.42 eV in PBEsol and -0.41 eV in RPBE, and the segregation energies count from there. The perfect crystal's barriers are still the smaller cell's. A learned potential proposed the defect's forms and the hops between them, some of several atoms at once, within about 4.5 Å of the boundary. An optimiser of ours then relaxed on r²SCAN's forces the forms that might be lowest, and the forms and saddles of the lowest routes, aiming at 0.03 eV/Å, on 4 k-points and with a Gaussian smearing of 0.25 eV. Those runs had no spin. It passed by those of the host's hops that the potential, corrected by the case's DFT results, put about 0.3 eV or more under their route's top. Hops in which atoms pass from site to site in a ring round the cell, or that take an antisite about half its width from the rest of the defect, were left out. Each relaxed hop was traced from end to end, in steps that move no atom by more than about 1 Å, so a short one may have no points but its ends and its top. No frequencies were calculated. Each energy is a single point on 27 k-points, with a search for lower electronic states, extrapolated from a smearing of 0.15 eV. There the program solves a few k-points and interpolates to the rest, and the search's trials take a coarser mesh. The other methods are such single points on r²SCAN's deciding structures, on 27 k-points, scaled to their own volume of WSi2: PBEsol (330 eV, lengths × 0.9988) and RPBE (330 eV, lengths × 1.011). Lengths, charges and moments are r²SCAN's. A route is a chain of hops that carries Sn on without end, at least partly along the named direction, and its migration barrier is its highest point over that defect's lowest form. A guest and its vacancy or extra atom travel together, within about half the cell's width, so routes on which they part are left out. Of the host's atoms only Si was sent from site to site, so forms and routes with antisites weren't sought, though any that turned up count. They could raise or lower the barrier. Each migration barrier counts from the lowest state in its own cell, so where the boundary binds the mover it can have a higher one than the crystal and still carry more.", "known_errors": "In random cases without a gap, a second search, twice as hard and on another potential, changed the easiest direction's value by 0.03 eV on average (2% of the mean value), and by over 0.1 eV in 4 of 32, and the other direction's by 0.02 eV on average (1% of the mean value), and by over 0.1 eV in 3 of 32. In tests, mostly of metals' grain boundaries, a new search in a cell of about twice the area changed the easiest direction's value by 0.15 eV on average (8% of the mean value), and by over 0.1 eV in 7 of 12, and the other direction's by 0.13 eV on average (6% of the mean value), and by over 0.1 eV in 3 of 11. One ordered boundary or interface at 0 K isn't a real one, which is more disordered and has many routes. In MoSi2 and WSi2 a defect's energy can converge slowly with the cell's size. So a weak binding's sign may differ at a lower coverage. ", "lab_check": "Too few measurements could be compared to pass or fail our migration barriers in conducting compounds. The mean error of r²SCAN was 1.56 eV for 3 loosely measured activation energies of guests in films of TiN (205% of their size, with all of ours too high). Such measurements disagree widely, and a film may have open gaps between its grains.", "clean_boundary": {"method": "r²SCAN", "crystal": "C11b", "disorientation_deg": 42.16, "energy_J_m2": 1.596, "excess_volume_A": 0.22, "work_of_separation_J_m2": 3.33, "roomiest_hole_radius_A": 2.23, "roomiest_hole_radius_in_the_bulk_A": 1.74, "repeat_in_coincidence_cells": 1, "found_by": "A search of 1,173 trials on interatomic potentials, ranked by the learned PET-MAD, varied the grains' slide, the boundary's number of atoms and its repeat, at the crystal's composition. r²SCAN relaxed the lowest candidates, and this is the lowest of those that ended soundly, or the simplest that ties with it."}, "in_the_perfect_crystal": [{"defect": "Sn in place of Si, with one Si vacancy", "searched": {"PET-MAD": {"starts": 42, "forms": 11, "paths": 14}, "r²SCAN": {"forms": 3, "paths": 2}}, "forms": [{"form": "A", "Sn": {"neighbours_A": {"W": [2.67, 2.67, 2.67, 2.67, 2.79], "Si": [2.76, 2.76, 2.76, 2.76, 3.21, 3.21, 3.21, 3.22]}, "next_atom_beyond_those_A": 3.99, "Voronoi_volume_A3": 16.4, "from_the_nearest_Si_site_A": 0.16, "Bader_charge_e": 0.15}, "emptiest_Si_site_before_it_was_emptied": {"neighbours_A": {"Si": [2.58, 2.63, 2.63, 2.63, 2.63, 3.21, 3.21, 3.21, 3.21], "W": [2.61, 2.61, 2.61, 2.61, 2.61]}, "next_atom_beyond_those_A": 4.12, "Voronoi_volume_A3": 13.4}, "nearest_atom_to_that_site_now_A": 2.42, "Sn_to_that_A": 2.42, "over_the_lowest_form_eV": {"r²SCAN": 0.0}}, {"form": "B", "Sn": {"neighbours_A": {"W": [2.62, 2.63, 2.76, 2.76, 2.91], "Si": [2.64, 2.64, 2.74, 2.81, 2.99, 2.99, 3.36, 3.36]}, "next_atom_beyond_those_A": 3.99, "Voronoi_volume_A3": 16.2, "from_the_nearest_Si_site_A": 0.26, "Bader_charge_e": 0.3}, "emptiest_Si_site_before_it_was_emptied": {"neighbours_A": {"Si": [2.58, 2.63, 2.63, 2.63, 2.63, 3.21, 3.21, 3.21, 3.21], "W": [2.61, 2.61, 2.61, 2.61, 2.61]}, "next_atom_beyond_those_A": 4.12, "Voronoi_volume_A3": 13.4}, "nearest_atom_to_that_site_now_A": 2.37, "Sn_to_that_A": 2.37, "over_the_lowest_form_eV": {"r²SCAN": 0.02}}, {"form": "C", "Sn": {"neighbours_A": {"Si": [2.65, 2.65, 2.67, 2.71, 2.71, 3.21, 3.21, 3.33], "W": [2.66, 2.69, 2.69, 2.73, 2.73]}, "next_atom_beyond_those_A": 4.02, "Voronoi_volume_A3": 14.7, "from_the_nearest_Si_site_A": 0.07, "Bader_charge_e": 0.19}, "emptiest_Si_site_before_it_was_emptied": {"neighbours_A": {"Si": [2.58, 2.63, 2.63, 2.63, 2.63, 3.21, 3.21, 3.21, 3.21], "W": [2.61, 2.61, 2.61, 2.61, 2.61]}, "next_atom_beyond_those_A": 4.12, "Voronoi_volume_A3": 13.4}, "nearest_atom_to_that_site_now_A": 2.45, "Sn_to_that_A": 3.15, "over_the_lowest_form_eV": {"r²SCAN": 0.56}}], "main_hops": [{"hop": 1, "between_forms": ["B", "B"], "atoms_that_move_A": [["Sn", 2.1]], "Sn_at_the_top": {"neighbours_A": {"W": [2.49, 2.49], "Si": [2.69, 2.69, 2.69, 2.69]}, "next_atom_beyond_those_A": 3.24, "Voronoi_volume_A3": 17.7, "Bader_charge_e": 0.34}, "top_over_its_two_ends_eV": {"r²SCAN": [0.64, 0.64]}, "top_over_the_lowest_form_eV": {"r²SCAN": 0.66}}, {"hop": 2, "between_forms": ["B", "C"], "atoms_that_move_A": [["Si", 2.41]], "Si_at_the_top": {"neighbours_A": {"Si": [2.36, 2.47], "W": [2.38, 2.45, 2.71], "Sn": [2.77]}, "next_atom_beyond_those_A": 2.99, "Voronoi_volume_A3": 16.4, "Bader_charge_e": 0.01}, "top_over_its_two_ends_eV": {"r²SCAN": [0.92, 0.38]}, "top_over_the_lowest_form_eV": {"r²SCAN": 0.94}}], "lowest_route_in_any_direction": {"hops_in_a_repeat": 10, "repeat_A": 4.54, "highest_hop": 2, "migration_barrier_eV": {"r²SCAN": 0.94, "PBEsol": 0.94, "RPBE": 0.87}}}], "at_the_boundary": [{"defect": "Sn in place of Si, with one Si vacancy", "searched": {"PET-MAD": {"starts": 169, "forms": 141, "paths": 160}, "r²SCAN": {"forms": 11, "paths": 7}}, "forms": [{"form": "A", "Sn": {"height_A": 0.0, "neighbours_A": {"W": [2.7, 2.71, 2.88, 2.88, 3.19, 3.19], "Si": [2.82, 2.82, 2.85, 2.85, 2.98, 2.98]}, "next_atom_beyond_those_A": 3.4, "Voronoi_volume_A3": 17.5, "from_the_nearest_Si_site_A": 0.28, "Bader_charge_e": 0.35}, "emptiest_Si_site_before_it_was_emptied": {"height_A": 0.0, "neighbours_A": {"Si": [2.4, 2.4, 2.57, 2.78, 2.78], "W": [2.47, 2.48, 2.48, 2.5]}, "next_atom_beyond_those_A": 3.38, "Voronoi_volume_A3": 13.2}, "nearest_atom_to_that_site_now_A": 2.19, "Sn_to_that_A": 2.29, "over_the_lowest_form_eV": {"r²SCAN": 0.0}}, {"form": "B", "Sn": {"height_A": 0.27, "neighbours_A": {"Si": [2.66, 2.7, 2.83, 2.93, 3.07], "W": [2.68, 2.72, 2.81, 2.93, 2.95]}, "next_atom_beyond_those_A": 3.47, "Voronoi_volume_A3": 17.8, "from_the_nearest_Si_site_A": 0.34, "Bader_charge_e": 0.23}, "emptiest_Si_site_before_it_was_emptied": {"height_A": 1.21, "neighbours_A": {"Si": [2.43, 2.51, 2.62, 2.67, 2.73], "W": [2.48, 2.6, 2.61, 2.67]}, "next_atom_beyond_those_A": 3.06, "Voronoi_volume_A3": 13.9}, "nearest_atom_to_that_site_now_A": 2.35, "Sn_to_that_A": 2.45, "over_the_lowest_form_eV": {"r²SCAN": 0.16}}, {"form": "C", "Sn": {"height_A": 0.44, "neighbours_A": {"Si": [2.7, 2.7, 2.86, 3.11, 3.12, 3.31], "W": [2.74, 2.79, 2.85, 3.19, 3.2, 3.25]}, "next_atom_beyond_those_A": 3.49, "Voronoi_volume_A3": 18.9, "from_the_nearest_Si_site_A": 0.79, "Bader_charge_e": 0.27}, "emptiest_Si_site_before_it_was_emptied": {"height_A": 1.21, "neighbours_A": {"Si": [2.43, 2.51, 2.62, 2.67, 2.73], "W": [2.48, 2.6, 2.61, 2.67]}, "next_atom_beyond_those_A": 3.06, "Voronoi_volume_A3": 13.9}, "nearest_atom_to_that_site_now_A": 1.66, "Sn_to_that_A": 1.66, "over_the_lowest_form_eV": {"r²SCAN": 0.32}}, {"form": "D", "Sn": {"height_A": 1.02, "neighbours_A": {"Si": [2.46, 2.75, 2.78, 2.85], "W": [2.64, 2.64, 2.77, 2.86]}, "next_atom_beyond_those_A": 3.17, "Voronoi_volume_A3": 17.8, "from_the_nearest_Si_site_A": 0.34, "Bader_charge_e": 0.14}, "emptiest_Si_site_before_it_was_emptied": {"height_A": 0.0, "neighbours_A": {"Si": [2.57, 2.67, 2.67, 2.73, 2.73], "W": [2.63, 2.63, 2.7, 2.75]}, "next_atom_beyond_those_A": 3.18, "Voronoi_volume_A3": 15.3}, "nearest_atom_to_that_site_now_A": 2.4, "Sn_to_that_A": 2.42, "over_the_lowest_form_eV": {"r²SCAN": 1.03}}], "main_hops": [{"hop": 1, "between_forms": ["B", "D"], "atoms_that_move_A": [["Sn", 2.15]], "Sn_at_the_top": {"height_A": 0.73, "neighbours_A": {"Si": [2.42], "W": [2.51, 2.64, 2.65]}, "next_atom_beyond_those_A": 3.01, "Voronoi_volume_A3": 19.3, "Bader_charge_e": 0.08}, "top_over_its_two_ends_eV": {"r²SCAN": [1.24, 0.38]}, "top_over_the_lowest_form_eV": {"r²SCAN": 1.4}}, {"hop": 2, "between_forms": ["D", "C"], "atoms_that_move_A": [["Si", 2.63]], "Si_at_the_top": {"height_A": 1.02, "neighbours_A": {"W": [2.34, 2.37, 2.52], "Sn": [2.42]}, "next_atom_beyond_those_A": 3.07, "Voronoi_volume_A3": 17.7, "Bader_charge_e": 0.02}, "top_over_its_two_ends_eV": {"r²SCAN": [1.24, 1.95]}, "top_over_the_lowest_form_eV": {"r²SCAN": 2.27}}], "lowest_route_along_[1-20]": {"hops_in_a_repeat": 9, "repeat_A": {"[1-20]": 2.15, "[21-5]": 3.97}, "highest_hop": 2, "migration_barrier_eV": {"r²SCAN": 2.27, "PBEsol": 2.42, "RPBE": 2.23}}, "lowest_route_along_[21-5]": {"hops_in_a_repeat": 9, "repeat_A": {"[1-20]": 2.15, "[21-5]": 3.97}, "highest_hop": 2, "migration_barrier_eV": {"r²SCAN": 2.27, "PBEsol": 2.42, "RPBE": 2.23}}}], "result": {"in the perfect crystal": {"migration_barrier_eV": {"r²SCAN": 0.94, "PBEsol": 0.94, "RPBE": 0.87}}, "along [1-20]": {"migration_barrier_eV": {"r²SCAN": 2.27, "PBEsol": 2.42, "RPBE": 2.23}}, "along [21-5]": {"migration_barrier_eV": {"r²SCAN": 2.27, "PBEsol": 2.42, "RPBE": 2.23}}, "segregation_energy_eV_negative_if_bound": {"r²SCAN": -1.57, "PBEsol": -1.62, "RPBE": -1.48}, "easiest_direction_less_the_perfect_crystal_eV": {"r²SCAN": 1.33, "PBEsol": 1.47, "RPBE": 1.36}, "agreement": "The methods agree on the sign. In r²SCAN, PBEsol and RPBE the migration barrier is higher along the boundary. They span 0.14 eV, or 10% of the largest.", "log10_rates": {"about": "The common logarithm of (kT/h) exp(−E/kT), per second, with that migration barrier as E. The prefactor is assumed, and entropies and correlation are left out, so it may be off by a few powers of ten. It's for a defect that is already there.", "at_100_C": {"easiest direction": {"r²SCAN": -17.8, "PBEsol": -19.8, "RPBE": -17.2, "spread": 2.6}, "perfect crystal": {"r²SCAN": 0.2, "PBEsol": 0.2, "RPBE": 1.1, "spread": 0.9}}, "at_400_C": {"easiest direction": {"r²SCAN": -3.8, "PBEsol": -5.0, "RPBE": -3.5, "spread": 1.5}, "perfect crystal": {"r²SCAN": 6.1, "PBEsol": 6.1, "RPBE": 6.6, "spread": 0.5}}}}, "structures": {"of": "Sn in place of Si, with one Si vacancy, at the boundary, relaxed in r²SCAN", "cell_A": [[9.3358, 3.9674, 0.0], [-2.8725, 7.9348, 0.0], [0.0, 0.0, 25.8618]], "boundary_at_z_A": 12.93, "symbols": "W W W W W W W W W Si Si Si Si Si Si Si Si Si Si Si Si Si Si Si Si Si Si W W W W W W W W W W W W W W W W W W W W W W W W W W W W W W W W W W W W W W W W W W W W W Si Si Si Si Si Si Si Si Si Si Si Si Si Si Si Si Si Si Si Si Si Si Si Si Si Si Si Si Si Si Si Si Si Si Si Si Si Si Si Si Si Si Si Si Si Si Si Si Si Si Si Si Si Si Si Si Si Si Si Si Si Si Si Si Si Si Si Si Si Si Si Si Si Si Si Si Si Si Si Si Si Si Si Si Si Si Si Si Sn", "lowest_form_A": [[5.83, -1.08, 0.0], [2.89, -0.89, 1.57], [2.89, -0.89, 24.29], [7.98, 2.88, 0.0], [5.04, 3.08, 1.57], [5.04, 3.08, 24.29], [10.14, 6.85, 0.0], [7.2, 7.05, 1.57], [7.2, 7.05, 24.29], [1.05, 0.14, 0.0], [3.85, -2.56, 0.0], [2.86, 1.69, 1.21], [5.04, 0.48, 1.99], [5.04, 0.48, 23.87], [2.86, 1.69, 24.65], [3.21, 4.11, 0.0], [6.0, 1.41, 0.0], [5.01, 5.66, 1.21], [7.2, 4.45, 1.99], [7.2, 4.45, 23.87], [5.01, 5.66, 24.65], [5.36, 8.08, 0.0], [8.16, 5.38, 0.0], [7.16, 9.62, 1.21], [9.35, 8.41, 1.99], [9.35, 8.41, 23.87], [7.16, 9.62, 24.65], [2.14, 3.31, 2.96], [4.31, -0.4, 4.34], [1.44, -0.13, 5.77], [5.75, 0.13, 7.17], [2.88, 0.39, 8.57], [5.05, -3.33, 9.96], [4.28, 0.88, 11.33], [1.36, 1.09, 12.93], [4.28, 0.88, 14.53], [5.05, -3.33, 15.9], [2.88, 0.39, 17.29], [5.75, 0.13, 18.7], [1.44, -0.13, 20.09], [4.31, -0.4, 21.52], [2.14, 3.31, 22.9], [4.3, 7.28, 2.96], [6.47, 3.57, 4.35], [3.6, 3.84, 5.77], [7.9, 4.1, 7.17], [5.03, 4.36, 8.59], [7.2, 0.66, 9.99], [6.46, 4.84, 11.4], [3.48, 4.97, 12.93], [6.46, 4.83, 14.46], [7.2, 0.66, 15.88], [5.03, 4.36, 17.27], [7.9, 4.1, 18.69], [3.6, 3.84, 20.09], [6.47, 3.57, 21.52], [4.3, 7.28, 22.9], [6.45, 11.25, 2.96], [8.62, 7.54, 4.35], [5.75, 7.8, 5.78], [10.05, 8.06, 7.16], [7.18, 8.32, 8.62], [9.36, 4.62, 9.98], [8.63, 8.82, 11.37], [5.76, 9.15, 12.93], [8.63, 8.82, 14.49], [9.36, 4.62, 15.89], [7.18, 8.32, 17.25], [10.06, 8.06, 18.7], [5.75, 7.8, 20.08], [8.62, 7.54, 21.52], [6.45, 11.25, 22.9], [5.06, -2.06, 2.45], [2.13, 0.74, 3.43], [4.32, 2.17, 3.87], [4.31, -2.95, 4.85], [1.45, 2.44, 5.28], [3.59, 1.27, 6.24], [3.6, -1.27, 6.71], [5.75, -2.44, 7.68], [2.89, 2.94, 8.1], [2.88, -2.18, 9.08], [5.08, -0.76, 9.53], [2.14, 2.06, 10.5], [2.15, -0.48, 10.92], [4.31, -1.73, 11.7], [3.35, 2.53, 12.93], [4.31, -1.73, 14.16], [2.15, -0.48, 14.94], [2.14, 2.06, 15.36], [5.08, -0.76, 16.33], [2.88, -2.18, 16.79], [2.89, 2.94, 17.76], [5.75, -2.44, 18.19], [3.6, -1.27, 19.15], [3.59, 1.27, 19.62], [1.45, 2.44, 20.59], [4.31, -2.95, 21.01], [4.32, 2.17, 22.0], [2.13, 0.74, 22.43], [5.06, -2.06, 23.41], [7.22, 1.9, 2.45], [4.29, 4.71, 3.43], [6.47, 6.14, 3.87], [6.46, 1.02, 4.85], [3.6, 6.41, 5.28], [5.75, 5.24, 6.25], [5.75, 2.7, 6.71], [7.9, 1.53, 7.68], [5.04, 6.91, 8.13], [5.03, 1.79, 9.08], [7.21, 3.24, 9.54], [4.32, 6.01, 10.59], [4.31, 3.49, 10.96], [6.49, 2.31, 11.71], [8.34, 3.81, 12.93], [6.49, 2.31, 14.16], [4.31, 3.49, 14.9], [4.32, 6.01, 15.27], [7.22, 3.24, 16.32], [5.03, 1.79, 16.79], [5.04, 6.91, 17.73], [7.9, 1.53, 18.18], [5.75, 2.7, 19.15], [5.75, 5.24, 19.61], [3.6, 6.41, 20.58], [6.46, 1.02, 21.01], [6.47, 6.14, 21.99], [4.29, 4.71, 22.43], [7.22, 1.9, 23.41], [9.37, 5.87, 2.45], [6.44, 8.68, 3.43], [8.63, 10.11, 3.87], [8.61, 4.99, 4.85], [5.76, 10.38, 5.28], [7.9, 9.2, 6.26], [7.9, 6.66, 6.72], [10.05, 5.5, 7.67], [7.19, 10.88, 8.11], [7.17, 5.77, 9.11], [9.36, 7.19, 9.53], [6.44, 9.99, 10.5], [6.39, 7.42, 11.15], [8.62, 6.24, 11.73], [10.49, 7.76, 12.93], [7.73, 10.52, 12.93], [8.62, 6.24, 14.13], [6.39, 7.42, 14.71], [6.44, 9.99, 15.36], [9.36, 7.19, 16.34], [7.17, 5.77, 16.75], [7.19, 10.88, 17.75], [10.05, 5.5, 18.19], [7.9, 6.66, 19.14], [7.9, 9.2, 19.6], [5.76, 10.38, 20.58], [8.61, 4.99, 21.01], [8.63, 10.11, 21.99], [6.44, 8.68, 22.43], [9.37, 5.87, 23.41], [6.38, -0.26, 12.93]], "top_of_the_easiest_route_A": [[5.83, -1.08, 0.0], [2.89, -0.89, 1.57], [2.89, -0.89, 24.29], [7.98, 2.88, 0.0], [5.04, 3.08, 1.57], [5.04, 3.08, 24.29], [10.14, 6.85, 0.0], [7.2, 7.05, 1.57], [7.2, 7.05, 24.29], [1.05, 0.14, 0.0], [3.85, -2.56, 0.0], [2.86, 1.69, 1.21], [5.04, 0.48, 1.99], [5.04, 0.48, 23.87], [2.86, 1.69, 24.65], [3.21, 4.11, 0.0], [6.0, 1.41, 0.0], [5.01, 5.66, 1.21], [7.2, 4.45, 1.99], [7.2, 4.45, 23.87], [5.01, 5.66, 24.65], [5.36, 8.08, 0.0], [8.16, 5.38, 0.0], [7.16, 9.62, 1.21], [9.35, 8.41, 1.99], [9.35, 8.41, 23.87], [7.16, 9.62, 24.65], [2.15, 3.32, 2.95], [4.32, -0.39, 4.33], [1.45, -0.12, 5.75], [5.76, 0.15, 7.13], [2.89, 0.41, 8.56], [5.08, -3.33, 9.86], [4.3, 0.98, 11.34], [1.34, 1.02, 12.94], [4.29, 0.93, 14.5], [5.06, -3.38, 16.02], [2.87, 0.37, 17.3], [5.74, 0.11, 18.71], [1.43, -0.14, 20.12], [4.31, -0.41, 21.53], [2.14, 3.31, 22.92], [4.3, 7.29, 2.94], [6.47, 3.58, 4.33], [3.61, 3.85, 5.75], [7.91, 4.11, 7.14], [5.05, 4.38, 8.57], [7.21, 0.67, 9.93], [6.51, 4.86, 11.35], [3.68, 5.05, 12.99], [6.47, 4.85, 14.52], [7.17, 0.62, 15.88], [5.03, 4.34, 17.3], [7.89, 4.08, 18.72], [3.59, 3.82, 20.12], [6.46, 3.56, 21.53], [4.3, 7.28, 22.92], [6.46, 11.25, 2.95], [8.62, 7.54, 4.33], [5.76, 7.81, 5.75], [10.06, 8.07, 7.14], [7.19, 8.34, 8.55], [9.35, 4.64, 9.95], [8.5, 8.85, 11.32], [5.64, 9.01, 12.96], [8.44, 8.79, 14.59], [9.34, 4.6, 15.92], [7.16, 8.31, 17.33], [10.04, 8.04, 18.74], [5.74, 7.79, 20.12], [8.62, 7.53, 21.54], [6.45, 11.24, 22.92], [5.07, -2.06, 2.44], [2.14, 0.75, 3.42], [4.32, 2.18, 3.86], [4.31, -2.94, 4.83], [1.45, 2.45, 5.26], [3.6, 1.28, 6.22], [3.6, -1.26, 6.7], [5.76, -2.43, 7.63], [2.89, 2.95, 8.08], [2.88, -2.16, 9.07], [5.08, -0.7, 9.44], [2.13, 2.1, 10.54], [2.09, -0.44, 10.93], [6.24, -0.2, 13.3], [3.16, 2.63, 12.93], [4.22, -2.69, 13.95], [2.23, -0.53, 14.9], [2.1, 2.04, 15.35], [4.98, -0.8, 16.25], [2.85, -2.2, 16.82], [2.88, 2.9, 17.8], [5.74, -2.44, 18.24], [3.59, -1.28, 19.17], [3.58, 1.25, 19.64], [1.44, 2.43, 20.6], [4.3, -2.96, 21.03], [4.31, 2.17, 22.01], [2.13, 0.74, 22.44], [5.06, -2.07, 23.42], [7.22, 1.91, 2.44], [4.29, 4.72, 3.42], [6.48, 6.15, 3.86], [6.47, 1.03, 4.82], [3.61, 6.42, 5.26], [5.76, 5.25, 6.23], [5.76, 2.71, 6.69], [7.91, 1.54, 7.65], [5.05, 6.92, 8.08], [5.03, 1.82, 9.06], [7.22, 3.24, 9.51], [4.29, 6.03, 10.48], [4.32, 3.51, 10.98], [6.51, 2.25, 11.7], [8.31, 3.83, 12.94], [5.58, 6.52, 12.92], [6.49, 2.29, 14.16], [4.32, 3.44, 14.92], [4.26, 5.99, 15.4], [7.19, 3.21, 16.37], [5.0, 1.76, 16.8], [5.01, 6.9, 17.77], [7.88, 1.51, 18.22], [5.74, 2.68, 19.17], [5.74, 5.22, 19.64], [3.59, 6.4, 20.61], [6.45, 1.01, 21.02], [6.47, 6.13, 22.01], [4.28, 4.7, 22.44], [7.22, 1.9, 23.42], [9.38, 5.88, 2.44], [6.45, 8.68, 3.42], [8.63, 10.11, 3.86], [8.62, 4.99, 4.83], [5.76, 10.38, 5.26], [7.91, 9.21, 6.22], [7.92, 6.68, 6.69], [10.06, 5.51, 7.66], [7.2, 10.9, 8.09], [7.19, 5.78, 9.06], [9.38, 7.21, 9.52], [6.44, 10.0, 10.46], [6.46, 7.46, 10.92], [8.72, 6.31, 11.73], [7.64, 10.48, 12.95], [8.69, 6.27, 14.15], [6.42, 7.41, 14.96], [6.41, 10.0, 15.41], [9.34, 7.15, 16.39], [7.18, 5.74, 16.82], [7.18, 10.87, 17.78], [10.05, 5.47, 18.22], [7.9, 6.65, 19.18], [7.89, 9.19, 19.64], [5.75, 10.36, 20.6], [8.61, 4.97, 21.03], [8.62, 10.1, 22.01], [6.44, 8.67, 22.44], [9.37, 5.87, 23.42], [4.38, -1.63, 11.78]]}, "run_times": ["search for forms and paths on the learned potential PET-MAD (161 atoms): 1,757 s on 16 vCPUs (AMD EPYC).", "force constants on the learned potential PET-MAD, from which DFT's optimiser starts, 5 runs (161 atoms): 61 to 340 s each on 8 vCPUs (AMD EPYC).", "r²SCAN relaxations of forms, paths and saddles in the DFT code, 5 runs (161 atoms): 25 to 101 s each on one H100.", "search for forms and paths on the learned potential PET-MAD, 9 runs (80 to 161 atoms): 2 to 485 s each on 8 vCPUs (AMD EPYC, Intel Xeon).", "r²SCAN single point, with a search for lower electronic states, in the DFT code, 8 runs (161 to 432 atoms): 26 to 51 s each on one H100.", "PBEsol stresses of the perfect crystal, for its lattice, in the DFT code (3 atoms): 22 s on 16 vCPUs (AMD EPYC).", "PBEsol single point, with a search for lower electronic states, in the DFT code, 4 runs (161 to 432 atoms): 18 to 29 s each on one H100.", "RPBE stresses of the perfect crystal, for its lattice, in the DFT code (3 atoms): 25 s on 16 vCPUs (AMD EPYC).", "RPBE single point, with a search for lower electronic states, in the DFT code, 5 runs (161 to 432 atoms): 17 to 31 s each on one H100.", "r²SCAN single point, with a search for lower electronic states, in the DFT code (162 atoms): 24 s on one H200.", "PBEsol single point, with a search for lower electronic states, in the DFT code (162 atoms): 15 s on one H200.", "r²SCAN relaxations of forms, paths and saddles in the DFT code, 4 runs (80 atoms): 118 to 295 s each on 8 vCPUs (AMD EPYC 9755).", "r²SCAN single point, with a search for lower electronic states, in the DFT code, 7 runs (80 to 81 atoms): 194 to 299 s each on 8 vCPUs (AMD EPYC, AMD EPYC 9755).", "PBEsol single point, with a search for lower electronic states, in the DFT code, 5 runs (80 to 81 atoms): 87 to 268 s each on 8 vCPUs (AMD EPYC, AMD EPYC 9755).", "RPBE single point, with a search for lower electronic states, in the DFT code, 5 runs (80 to 81 atoms): 119 to 183 s each on 8 vCPUs (AMD EPYC, AMD EPYC 9755).", "r²SCAN relaxation (80 atoms): 38 s on 8 vCPUs (AMD EPYC 9755).", "r²SCAN relaxation (431 atoms): 20 s on one H100."]}